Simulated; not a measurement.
{"material": "ErAs on Cd₂SeTe(001)", "family": "semiconductors under one contact", "design": {"semiconductor": "Cd2SeTe", "face": "(001)", "contact": "ErAs"}, "name": "ErAs on Cd₂SeTe(001)", "semiconductor": "Cd2SeTe", "semiconductor_face": "(001)", "contact": "ErAs", "contact_structure": "rock salt", "contact_space_group": "Fm-3m", "spin": "none, so any magnetic order is left out", "terminating_element": null, "segregated_element": null, "method": "Periodic cells of alternating semiconductor and contact, each with two interfaces and its own orientation of the contact, which takes the strain. The learned potential PET-MAD chose each cell's endings and arrangement. Our DFT code then relaxed all but the semiconductor's middle in r²SCAN (PAW, 480 eV). A barrier joins r²SCAN's Fermi level to the bulk's HSE06 band edges through the electrostatic potential in that middle, with spin–orbit coupling in the valence edge. It and the interface energy are means of the cell's two interfaces. The interface energy is against the bulk semiconductor and the strained contact, whose strain energy is the learned potential's, at the chemical potentials given, which are in the middle of any range that is left free, and against the pure element for any added atoms. That with no reservoir has each cell at the potentials that favour it least, of those that the two crystals allow with the difference between the two mixed elements held as given. A relaxation has settled once its forces are under 0.12 eV/Å and the next step promises under 0.03 eV, or once they are under 0.35 eV/Å and two steps have gained under 0.03 eV.", "check_against_measurements": {"summary": "The calculated electron barriers were compared with 84 published values, for cleanly laid metals and a few silicides on 16 semiconductors, and their difference between two semiconductors under one contact was 0.42 eV off (root mean square), or 0.38 eV without two partly finished cases. Diamond, SiC, GaN and ZnO were then set aside, as their barriers had been 0.6 to 1.2 eV off in separate checks of changing the contact, and on the other eleven it was 0.30 eV off, against 0.58 eV for predicting none, with barriers that were 0.16 eV too low on average, and nearly 0.4 eV on ZnS, ZnTe and CdTe. The difference between two contacts on one III–V crystal was worse than predicting none, and so was that between two nitrides or other such compounds on Si or Ge. On Ge, counting a later comparison, six of the seven contacts that were calculated under 0.35 eV measure 0.49 to 0.60. The ordered alloys, InAs, GaSb, AlSb, AlP, BP, BAs, BeTe, CdSe, the polar faces of CdS, compound contacts on any of these but Si and Ge, hole barriers, interface energies and the effect of changing the face are unchecked.", "properties": {"electron barrier": {"bar": "missed, with an error in a change of 0.42 eV, against a bar of 0.40 and 1.50 for predicting no change, once two partly finished cases are counted", "least_change_taken_as_resolved": "0.45 eV"}}, "failed": {"a barrier's change between two contacts on one III–V crystal": "an error in a change of 0.22 eV, against a bar of 0.40 and 0.17 for predicting no change", "a barrier's change between two nitrides or other such compounds on Si or Ge": "an error in a change of 0.36 eV, against a bar of 0.40 and 0.26 for predicting no change"}}, "known_limit": "Where our DFT code holds a lanthanide's 4f shell in the core, it uses pslibrary's PAW files with an added f projector. That projector was set by agreement with VASP, so a repeat in VASP isn't wholly independent.", "notes": ["arsenic's chemical potential is against its layers as r²SCAN relaxed them, which lie much further apart than in grey arsenic", "the 4f electrons of Er are held in the core, as for a trivalent atom", "every interface is clean and at 0 K; the search lets the outer 3 to 4 Å of each crystal mix, which for a reactive metal can take up most or all of the contact, as that may be only 11 Å thick", "the search is short and can miss the lowest arrangement, and the barriers have no image lowering or band bending", "the k-mesh is shifted to leave out the zone's centre, so states at a band's very edge aren't sampled; a negative barrier means that the Fermi level lies in the band, and its size is rough", "VASP supplied the band edges' small steps from the k-mesh to the true extrema, and the spin–orbit shift", "the learned potential was given Y in place of Er", "the two mixed elements' chemical potentials differ as the energies of formation of CdSe and CdTe do, or as nearly as the contact allows", "Cd₂SeTe is an ordered crystal, which stands for the alloy with equal parts", "a parent compound's calculated gap is 0.2 to 0.4 eV too narrow, so this crystal's is probably narrower than the real alloy's"], "caution": "Some of these results are doubtful; see the notes after them.", "electron_barrier_eV": 0.21, "hole_barrier_eV": 0.89, "hse06_band_gap_eV": 1.1, "interface_energy_J_per_m2": -0.29, "interface_energy_with_no_reservoir_J_per_m2": 1.1, "values_are": "means over the cells", "cells_without_a_result": 0, "barrier_standard_error_eV": 0.14, "barrier_standard_error_is": "from the 0.14 eV by which such a contact's cells usually scatter", "chemical_potentials_against_the_elements_eV": {"Cd": -0.55, "Se": -0.95, "Te": -0.55, "Er": -1.8, "As": -1.8}, "cells": [{"contact_face": "(100)", "contact_strains_percent": [-0.9, -0.9], "area_angstrom2": 81.0, "formula": "As21Cd32Er27Se20Te18", "electron_barrier_eV": 0.21, "hole_barrier_eV": 0.89, "interface_energy_J_per_m2": -0.29, "rough_electron_barriers_at_the_semiconductors_upper_and_lower_faces_from_the_field_in_its_middle_eV": [0.13, 0.29], "depth_of_the_deepest_atom_whose_bonding_differs_from_the_bulks_angstrom": 4.6, "k_mesh": [4, 4, 1], "largest_force_eV_per_angstrom": 0.05, "relaxation_settled": true, "thickest_mixed_layer_angstrom": 3.0, "contact_atoms": 48, "contact_atoms_over_3.6_angstrom_from_the_semiconductors": 30, "structure_from_the_learned_potential": {"lattice_angstrom": [[9.0, 0.0, 0.0], [0.0, 9.002, 0.0], [1.985, -0.253, 42.583]], "species": ["Er", "Er", "As", "Er", "As", "Er", "As", "Er", "As", "As", "Er", "Se", "As", "Er", "As", "Se", "Er", "Er", "Er", "As", "Cd", "Er", "Se", "Se", "Te", "Cd", "Cd", "Cd", "Te", "Te", "Te", "Te", "Cd", "Cd", "Cd", "Cd", "Se", "Se", "Se", "Se", "Cd", "Cd", "Cd", "Cd", "Te", "Te", "Te", "Te", "Cd", "Cd", "Cd", "Cd", "Se", "Se", "Se", "Se", "Cd", "Cd", "Cd", "Cd", "Te", "Te", "Te", "Te", "Cd", "Cd", "Cd", "Cd", "Se", "Se", "Se", "Se", "Cd", "Cd", "Cd", "Cd", "Te", "Te", "Te", "Te", "Cd", "Cd", "Cd", "Cd", "Er", "Se", "Te", "Se", "Er", "As", "Er", "Se", "Er", "Er", "Se", "As", "As", "Er", "Er", "As", "As", "As", "As", "Er", "Er", "Er", "As", "Er", "Er", "Er", "Er", "Er", "Er", "As", "As", "As", "As", "As"], "cartesian_positions_angstrom": [[0.966, 4.592, -19.757], [8.164, 8.164, -19.684], [0.073, 1.872, -19.673], [4.577, 6.387, -19.657], [7.264, 5.487, -19.633], [6.349, 2.785, -19.665], [5.48, 9.081, -19.621], [2.791, 0.989, -19.62], [3.653, 3.695, -19.614], [1.873, 7.29, -19.587], [9.042, 1.891, -16.874], [0.902, 4.588, -16.929], [4.599, 6.419, -16.743], [1.921, 7.292, -16.69], [6.372, 2.768, -16.75], [8.218, 8.147, -16.716], [7.237, 5.401, -16.669], [5.483, 0.133, -16.647], [3.643, 3.699, -16.625], [2.734, 1.01, -16.554], [3.243, 0.498, -13.5], [4.723, 6.382, -13.881], [5.971, 8.976, -13.843], [7.059, 4.932, -13.797], [2.555, 4.429, -13.8], [1.776, 7.191, -13.021], [6.656, 2.474, -12.305], [7.049, 6.852, -11.828], [0.172, 2.211, -11.215], [4.138, 2.214, -11.168], [4.45, 6.761, -10.829], [0.423, 6.812, -10.603], [4.519, 0.171, -9.271], [4.414, 4.382, -9.279], [-0.015, 4.259, -9.329], [9.004, 0.274, -9.221], [6.748, 9.019, -7.807], [6.718, 4.471, -7.873], [2.279, 0.033, -7.775], [2.206, 4.473, -7.788], [6.75, 6.751, -6.324], [6.75, 2.25, -6.324], [2.25, 6.751, -6.324], [2.25, 2.25, -6.324], [0.0, 6.751, -4.631], [0.0, 2.25, -4.631], [4.5, 6.751, -4.631], [4.5, 2.25, -4.631], [0.0, 0.0, -2.94], [0.0, 4.501, -2.94], [4.5, 0.0, -2.94], [4.5, 4.501, -2.94], [6.75, 9.002, -1.47], [6.75, 4.501, -1.47], [2.25, 0.0, -1.47], [2.25, 4.501, -1.47], [6.75, 6.751, 0.0], [6.75, 2.25, 0.0], [2.25, 6.751, 0.0], [2.25, 2.25, 0.0], [0.0, 6.751, 1.693], [0.0, 2.25, 1.693], [4.5, 6.751, 1.693], [4.5, 2.25, 1.693], [0.0, 0.0, 3.384], [0.0, 4.501, 3.384], [4.5, 0.0, 3.384], [4.5, 4.501, 3.384], [6.75, 9.002, 4.854], [6.75, 4.501, 4.854], [2.25, 0.0, 4.854], [2.25, 4.501, 4.854], [6.75, 6.751, 6.324], [6.75, 2.25, 6.324], [2.25, 6.751, 6.324], [2.25, 2.25, 6.324], [0.015, 6.471, 8.049], [-0.053, 2.569, 8.074], [4.507, 7.04, 8.075], [4.503, 1.907, 7.943], [4.777, 4.481, 8.806], [0.209, 8.976, 9.053], [4.915, 1.185, 10.771], [-0.079, 5.726, 10.987], [8.404, 2.445, 11.163], [7.25, 8.89, 11.155], [2.125, 0.877, 11.156], [5.886, 3.7, 11.222], [7.397, 8.812, 14.064], [8.386, 2.519, 14.062], [5.665, 3.462, 14.06], [2.931, 4.37, 14.09], [0.19, 5.234, 14.192], [2.077, 1.59, 14.122], [1.144, 7.887, 14.237], [4.748, 0.752, 14.149], [6.532, 6.151, 14.172], [3.906, 7.083, 14.304], [8.347, 2.522, 17.055], [0.259, 5.225, 17.069], [2.047, 1.631, 17.043], [7.457, 8.841, 17.058], [5.652, 3.44, 17.045], [4.765, 0.754, 17.08], [6.561, 6.134, 17.085], [2.955, 4.321, 17.089], [3.842, 7.034, 17.104], [1.134, 7.934, 17.139], [0.242, 5.225, 20.009], [5.66, 3.43, 20.001], [2.053, 1.629, 19.982], [7.447, 8.835, 20.006], [3.863, 7.042, 20.025], [4.752, 0.734, 20.025], [1.154, 7.932, 20.019], [6.55, 6.135, 20.01], [2.953, 4.336, 19.964], [8.354, 2.532, 19.988]]}, "structure_relaxed_in_r2scan": {"lattice_angstrom": [[9.0, 0.0, 0.0], [0.0, 9.002, 0.0], [1.992, -0.268, 42.387]], "species": ["Er", "Er", "As", "Er", "As", "Er", "As", "Er", "As", "As", "Er", "Se", "As", "Er", "As", "Se", "Er", "Er", "Er", "As", "Cd", "Er", "Se", "Se", "Te", "Cd", "Cd", "Cd", "Te", "Te", "Te", "Te", "Cd", "Cd", "Cd", "Cd", "Se", "Se", "Se", "Se", "Cd", "Cd", "Cd", "Cd", "Te", "Te", "Te", "Te", "Cd", "Cd", "Cd", "Cd", "Se", "Se", "Se", "Se", "Cd", "Cd", "Cd", "Cd", "Te", "Te", "Te", "Te", "Cd", "Cd", "Cd", "Cd", "Se", "Se", "Se", "Se", "Cd", "Cd", "Cd", "Cd", "Te", "Te", "Te", "Te", "Cd", "Cd", "Cd", "Cd", "Er", "Se", "Te", "Se", "Er", "As", "Er", "Se", "Er", "Er", "Se", "As", "As", "Er", "Er", "As", "As", "As", "As", "Er", "Er", "Er", "As", "Er", "Er", "Er", "Er", "Er", "Er", "As", "As", "As", "As", "As"], "cartesian_positions_angstrom": [[0.962, 4.607, -19.685], [8.157, 8.183, -19.644], [0.07, 1.888, -19.611], [4.576, 6.404, -19.619], [7.258, 5.502, -19.572], [6.344, 2.798, -19.615], [5.475, 9.096, -19.565], [2.79, 1.007, -19.605], [3.65, 3.708, -19.557], [1.87, 7.308, -19.549], [9.035, 1.915, -16.888], [0.904, 4.615, -16.847], [4.578, 6.431, -16.723], [1.909, 7.327, -16.757], [6.379, 2.777, -16.7], [8.225, 8.182, -16.691], [7.238, 5.418, -16.695], [5.487, 0.147, -16.666], [3.66, 3.706, -16.661], [2.731, 1.026, -16.565], [3.128, 0.325, -13.789], [4.748, 6.331, -13.925], [5.901, 8.972, -13.86], [7.098, 4.993, -13.832], [2.699, 4.274, -13.787], [1.833, 6.976, -12.975], [6.62, 2.55, -12.265], [7.03, 7.019, -11.958], [0.168, 2.25, -11.221], [4.14, 2.175, -11.101], [4.442, 6.738, -10.858], [0.351, 6.834, -10.62], [4.552, 0.13, -9.257], [4.418, 4.353, -9.293], [-0.028, 4.292, -9.313], [9.031, 0.306, -9.22], [6.782, 9.012, -7.791], [6.714, 4.475, -7.848], [2.29, 0.026, -7.767], [2.204, 4.481, -7.783], [6.75, 6.751, -6.324], [6.75, 2.25, -6.324], [2.25, 6.751, -6.324], [2.25, 2.25, -6.324], [0.0, 6.751, -4.631], [0.0, 2.25, -4.631], [4.5, 6.751, -4.631], [4.5, 2.25, -4.631], [0.0, 0.0, -2.94], [0.0, 4.501, -2.94], [4.5, 0.0, -2.94], [4.5, 4.501, -2.94], [6.75, 9.002, -1.47], [6.75, 4.501, -1.47], [2.25, 0.0, -1.47], [2.25, 4.501, -1.47], [6.75, 6.751, 0.0], [6.75, 2.25, 0.0], [2.25, 6.751, 0.0], [2.25, 2.25, 0.0], [0.0, 6.751, 1.693], [0.0, 2.25, 1.693], [4.5, 6.751, 1.693], [4.5, 2.25, 1.693], [0.0, 0.0, 3.384], [0.0, 4.501, 3.384], [4.5, 0.0, 3.384], [4.5, 4.501, 3.384], [6.75, 9.002, 4.854], [6.75, 4.501, 4.854], [2.25, 0.0, 4.854], [2.25, 4.501, 4.854], [6.75, 6.751, 6.324], [6.75, 2.25, 6.324], [2.25, 6.751, 6.324], [2.25, 2.25, 6.324], [0.019, 6.497, 8.065], [-0.059, 2.585, 8.092], [4.504, 7.028, 8.078], [4.504, 1.897, 7.951], [4.786, 4.469, 8.851], [0.171, 8.995, 9.111], [4.932, 1.234, 10.847], [-0.045, 5.67, 11.006], [8.37, 2.427, 11.222], [7.252, 8.902, 11.197], [2.117, 1.039, 11.157], [5.924, 3.732, 11.256], [7.4, 8.806, 14.108], [8.39, 2.522, 14.066], [5.673, 3.461, 14.105], [2.946, 4.37, 14.09], [0.197, 5.233, 14.22], [2.087, 1.597, 14.154], [1.166, 7.877, 14.185], [4.752, 0.738, 14.119], [6.543, 6.149, 14.133], [3.921, 7.067, 14.332], [8.354, 2.52, 17.035], [0.264, 5.221, 17.022], [2.054, 1.627, 16.998], [7.466, 8.84, 17.003], [5.656, 3.438, 16.996], [4.771, 0.755, 17.049], [6.567, 6.133, 17.05], [2.96, 4.32, 17.067], [3.85, 7.034, 17.055], [1.141, 7.932, 17.094], [0.249, 5.225, 19.92], [5.661, 3.435, 19.911], [2.056, 1.629, 19.892], [7.454, 8.836, 19.913], [3.864, 7.04, 19.932], [4.759, 0.734, 19.927], [1.16, 7.93, 19.921], [6.555, 6.134, 19.91], [2.956, 4.334, 19.886], [8.357, 2.532, 19.906]]}}], "notes_on_the_results": {"notes": ["in cell 1 the two interfaces together are rich in the semiconductor's anions, as the search could choose among a face's endings and add atoms; a real contact with fewer to draw on could have another barrier", "at electron barriers under 0.14 eV the Fermi level is inside r²SCAN's own conduction band, whose electrons may hold the barrier up", "in its cell the two crystals have mixed, so the interface isn't abrupt: the barrier there is that of the mixed layer found, and not of the contact's own crystal and face, and the interface energy includes the heat of that reaction, as far as this thin cell and short search let it go", "the search could add or remove atoms at the chemical potentials given, as if from a reservoir, and the interface energy includes what that gained; had the two crystals been their only source, with pure elements left over or the alloy's proportions shifted, the same cells would give 1.10 J/m², or less if those elements reacted in turn", "along (001) this ordered alloy is a stack of pure planes, and the search tried only three of each face's four endings, so which parent compound's layer meets the contact, and a surplus of up to a plane, may come from that limit or from only a slight preference"]}, "run_times": ["structure search with the learned potential PET-MAD (118 atoms): 859 s on 16 vCPUs (AMD EPYC).", "r²SCAN relaxation in our DFT code (118 atoms): 230 s on 16 vCPUs (AMD EPYC).", "r²SCAN single point in our DFT code (118 atoms): 798 s on 60 vCPUs (Intel Xeon)."]}